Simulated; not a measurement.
{"formula": "Mg5Zr3", "space_group": "Cmmm", "property": "relaxed structure and formation energy", "method": {"name": "r²SCAN", "program": "dft", "known_error": "On alloys and other crystals with few anions or none in our tests, it missed measured formation enthalpies by 0.05 eV per atom and volumes by 1.5% on average. Its competing phases and elements may have used any of our builds. Put on one zero, their energies agreed within 0.13 meV per atom in nine of ten, but about one magnetic run in fifty ended in another state."}, "notes": ["A learned potential took the relaxation's first steps, and DFT finished it. No distortion of lower symmetry was looked for, except any that an order of spins or orbitals brings, so the crystal may be unstable against one.", "The hull is built from a list of measured and predicted phases of these elements, in the same method. Most of those were relaxed by a learned potential and then loosely by DFT, which in a few left the potential's cell as it was.", "In our tests the cohesive energies of 22 transition metals missed by 0.4 eV per atom on average, and a compound carries its elements' errors in proportion.", "The states at the Fermi level are averaged over about 0.1 eV.", "A label such as Mg1 counts that element's sites, in the structure's order.", "The formation energy is relative to hcp Mg and ω-Zr (lower in r²SCAN than its usual form).", "r²SCAN can give a metal moments that are too large, or that the real one lacks, and can choose the wrong order."], "structure": {"cell": {"a": 8.799, "b": 9.166, "c": 4.467}, "sites": [["Mg", "2a", 0, 0, 0], ["Mg", "4e", 0.25, 0.25, 0], ["Mg", "4j", 0, 0.2463, 0.5], ["Zr", "2b", 0.5, 0, 0], ["Zr", "4h", 0.2639, 0, 0.5]], "relaxed_in": "r²SCAN", "before_relaxation": {"source": "a calculated one from the Alexandria database", "space_group": "Cmmm", "cell": {"a": 8.848, "b": 9.138, "c": 4.418}, "sites": [["Mg", "2a", 0, 0, 0], ["Mg", "4e", 0.25, 0.25, 0], ["Mg", "4j", 0, 0.2449, 0.5], ["Zr", "2b", 0.5, 0, 0], ["Zr", "4h", 0.2666, 0, 0.5]]}}, "values": {"formation_energy_eV_per_atom": 0.064, "energy_above_hull_meV_per_atom": 81, "cohesive_energy_eV_per_atom": 3.14, "band_gap_eV": 0.0, "states_at_fermi_level_per_eV_per_atom": 0.66, "unenhanced_sommerfeld_coefficient_mJ_per_K2_per_mol_of_atoms": 1.55, "density_g_per_cm3": 3.64, "volume_Å3_per_atom": 22.52, "magnetic_order": "antiferromagnetic", "kind_of_order_is_decided_in_this_method": true, "net_moment_μB_per_formula_unit": 0.0, "dimensions_of_bonding": 3, "is_polar": false, "nearest_neighbours_Å": {"Zr–Zr": 3.05, "Mg–Zr": 3.12, "Mg–Mg": 3.14}, "neighbours": {"Mg1": "8 Mg at 3.18 Å and 4 Zr at 3.22 Å [cuboctahedron]", "Mg2": "6 Mg (4 at 3.14 and 2 at 3.18 Å) and 6 Zr (2 at 3.18 and 4 at 3.20 Å) [cuboctahedron]", "Mg3": "6 Zr (2 at 3.12, 2 at 3.22 and 2 at 3.24 Å) and 6 Mg (4 at 3.14 and 2 at 3.18 Å) [cuboctahedron]", "Zr1": "4 Zr at 3.05 Å and 8 Mg (4 at 3.18 and 4 at 3.22 Å) [cuboctahedron]", "Zr2": "2 Zr at 3.05 Å and 10 Mg at 3.12 to 3.24 Å [cuboctahedron]"}, "lowest_mixture_of_other_formulas": [{"formula": "MgZr", "space_group": "P4/nmm", "share_of_atoms": 0.75, "formation_energy_eV_per_atom": -0.023, "structure_is_from": "OQMD"}, {"formula": "Mg", "share_of_atoms": 0.25}], "energy_above_that_mixture_meV_per_atom": 81}, "notes_on_the_results": {"notes": ["Another structure of this formula, one from Alexandria in space group P4/mmm, lies 62 meV per atom below the crystal. That structure has a formation energy of 0.002 eV per atom and 22.7 Å³ per atom, and is listed with 8 atoms in its primitive cell. On its own mesh of k-points, that structure's gap is zero in r²SCAN."]}, "run_times": {"relaxation_and_ground_state": ["The learned potential PET-MAD, first guess at the structure, which DFT may not use (8 atoms): 11 s on 4 vCPUs (Intel Xeon).", "r²SCAN single point, 6 runs (8 atoms): from 10 s (54 k-points, spin-polarised) to 48 s (200 k-points, spin-polarised, light settings) on 4 vCPUs (Intel Xeon), summing to 2.5 min.", "r²SCAN single point, 6 runs (spin-polarised): from 11 s to 27 s (both of those: 16 atoms, 96 k-points, light settings) on 16 vCPUs, summing to 2.1 min.", "r²SCAN relaxation, 2 runs (spin-polarised): 23 s (8 atoms, 216 k-points, 5 steps) and 70 s (16 atoms, 256 k-points, 4 steps) on 16 vCPUs (Intel Xeon).", "r²SCAN single point (16 atoms, 90 k-points, spin-polarised, light settings): 38 s on 16 vCPUs (Intel Xeon).", "r²SCAN single point with band energies (16 atoms, 256 k-points, bands at 192 k-points, spin-polarised): 74 s on 16 vCPUs (Intel Xeon).", "Together these used 1.7 vCPU-hours."]}}